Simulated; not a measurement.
{"formula": "Rb2CdNiCl6", "space_group": "R-3m", "property": "Bader charges", "method": {"name": "r²SCAN+U+rVV10 (U = 2.4 eV on Ni), with Bader's analysis of the density", "program": "our DFT code", "known_error": "In our tests on over 100 crystals, our DFT code's and VASP's mean charges of an element differed by 0.01 e in the median, and by about 0.3 e at most, in perchlorates, where our DFT code's match a calculation with all the electrons."}, "notes": ["A Bader charge is not an oxidation state: in a salt it's usually smaller, and in an alloy it also counts how the atoms share the space.", "Our own script averages the atoms' charges, and gives any maximum of the density on a bond between two like atoms of a non-metal or metalloid to those atoms.", "The remaining notes are on the crystal's structure and ground state.", "In our tests on five chlorides and bromides, the gap in r²SCAN with a U was up to 1.5 eV too narrow.", "r²SCAN+U+rVV10 can choose the wrong magnetic order, or give one to a crystal that really has none."], "structure": {"cell": {"a": 7.063, "c": 35.708}, "sites": [["Rb", "6c", 0, 0, 0.1259], ["Rb", "6c", 0, 0, 0.2914], ["Cd", "6c", 0, 0, 0.413], ["Ni", "3a", 0, 0, 0], ["Ni", "3b", 0, 0, 0.5], ["Cl", "18h", 0.1623, 0.8377, 0.4604], ["Cl", "18h", 0.1595, 0.8405, 0.0391]], "relaxed_in": "r²SCAN+U+rVV10 (U = 2.4 eV on Ni)", "starting_structure": "a calculated one from the Alexandria database"}, "values": {"mean_charges_e": {"Rb": 0.89, "Cd": 1.22, "Ni": 1.18, "Cl": -0.7}, "mean_basin_volumes_Å3": {"Rb": 28.1, "Cd": 15.0, "Ni": 10.1, "Cl": 29.3}}, "ground_state": {"method": "r²SCAN+U+rVV10", "program": "our DFT code", "energy_above_hull_meV_per_atom": 28, "magnetic_order": "antiferromagnetic"}, "run_times": {"this_property": ["Our DFT code, r²SCAN+U+rVV10 single point with Bader charges (40 atoms, 54 k-points, spin-polarised): 53 s on 16 vCPUs (AMD EPYC)."]}}